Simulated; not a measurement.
{"formula": "Lu2CBr2", "space_group": "R-3m", "property": "relaxed structure and formation energy", "method": {"name": "r²SCAN+rVV10", "program": "dft", "known_error": "On layered crystals in our tests, it missed measured formation enthalpies by 0.08 eV per atom and volumes by 1.9% on average. Its competing phases and elements may have used any of our builds. Put on one zero, their energies agreed within 0.13 meV per atom in nine of ten, but about one magnetic run in fifty ended in another state."}, "notes": ["The hull is built from a list of measured and predicted phases of these elements, in the same method. Most of those were relaxed by a learned potential and then loosely by DFT, which in a few left the potential's cell as it was.", "The formation energy is relative to hcp Lu (ferromagnetic in r²SCAN+rVV10, unlike the real metal; the moments lower that metal by about 25 meV per Lu atom), graphite and solid Br₂.", "Our list of phases has no other structure of this formula, so none was compared.", "The gap in r²SCAN+rVV10 is typically 20 to 30% too narrow, by our tests."], "structure": {"cell": {"a": 3.638, "c": 28.703}, "sites": [["Lu", "6c", 0, 0, 0.3778], ["C", "3a", 0, 0, 0], ["Br", "6c", 0, 0, 0.2229]], "relaxed_in": "r²SCAN+rVV10", "before_relaxation": {"source": "a calculated one, made by putting other elements into a structure from the Materials Project or the Crystallography Open Database and relaxing it with the learned potential PET-OMat", "space_group": "R-3m", "cell": {"a": 3.671, "c": 31.284}, "sites": [["Lu", "6c", 0, 0, 0.3742], ["C", "3a", 0, 0, 0], ["Br", "6c", 0, 0, 0.2314]]}}, "values": {"formation_energy_eV_per_atom": -1.553, "energy_above_hull_meV_per_atom": 0, "cohesive_energy_eV_per_atom": 5.52, "band_gap_eV": 1.11, "gap_is_direct": false, "least_direct_gap_eV": 1.31, "density_g_per_cm3": 7.9, "volume_Å3_per_atom": 21.93, "magnetic_order": "none", "dimensions_of_bonding": 2, "is_polar": false, "nearest_neighbours_Å": {"Lu–C": 2.46, "Lu–Br": 2.83}, "neighbours": {"Lu": "3 C at 2.46 Å, 3 Br at 2.83 Å and 3 Lu at 3.31 Å [LuC₃Br₃ octahedron, angles 80 to 95°]", "C": "6 Lu at 2.46 Å", "Br": "3 Lu at 2.83 Å"}, "lowest_mixture_of_other_formulas": [{"formula": "Lu4C2Br3", "space_group": "Pnma", "share_of_atoms": 0.72, "formation_energy_eV_per_atom": -1.387, "structure_is_by_analogy": true}, {"formula": "LuBr3", "space_group": "C2/m", "share_of_atoms": 0.16, "formation_energy_eV_per_atom": -2.062, "structure_is_by_analogy": true}, {"formula": "LuCBr", "space_group": "C2/m", "share_of_atoms": 0.12, "formation_energy_eV_per_atom": -1.232, "structure_is_by_analogy": true}], "energy_above_that_mixture_meV_per_atom": -76}, "notes_on_the_results": {"notes": ["DFT reaches this structure both by itself and after a learned potential has taken the relaxation's first steps. No distortion of lower symmetry was looked for, except any that an order of spins or orbitals brings, so the crystal may be unstable against one.", "Through its 3 C and 3 Br, Lu shares edges with 9 Lu, and corners with 3 Lu (Lu–C–Lu 180°).", "The strongest bonds, judged by their lengths, form layers, and the shortest contact between those is Br–Br at 3.85 Å.", "The relaxed crystal is itself among the listed phases, one built by analogy with a form of Lu₂CCl₂.", "No moments survive from a start with parallel spins.", "The band gap is indirect, from Γ to the zone-boundary point k = (0.5, 0, 0.5). The least direct gap lies at the zone-boundary point k = (0.5, 0, 0.5). Here k is in the reciprocal axes of the conventional cell."]}, "run_times": {"relaxation_and_ground_state": ["r²SCAN+rVV10 single point, 2 runs (5 atoms, 100 k-points, spin-polarised): 8 s each on 4 vCPUs (Intel Xeon).", "r²SCAN+rVV10 relaxation, 4 runs (5 atoms): from 6 s (64 k-points, 2 steps) to 18 s (432 k-points, 4 steps) on 4 vCPUs (Intel Xeon), summing to 49 s.", "r²SCAN+rVV10 single point with band energies, 2 runs (5 atoms, 100 k-points): 7 s (bands at 34 k-points) and 9 s (bands at 81 k-points) on 4 vCPUs (Intel Xeon).", "Together these used 5.4 vCPU-minutes."]}}